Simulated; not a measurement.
{"formula": "SrZnMn(PO4)2", "space_group": "P-1", "property": "effective masses", "method": {"name": "r²SCAN+U without spin–orbit coupling or phonons, as the bare bands' conductivity masses, averaged over each edge's carriers at 300 K", "program": "The DFT code and BoltzTraP2 26.3.1"}, "notes": ["A carrier's mass is the harmonic mean over directions.", "The distance to the next band is the least at one k-point, among the states within 0.1 eV of the edge.", "The moments are held in their order, which a real crystal may have lost at 300 K. Another order, even of nearly the same energy, can halve or double a heavy mass.", "Values are capped at 50 mₑ. A heavier mass is only rough, and the interpolation's noise can make it far too light.", "These masses can depend strongly on the U, and with the same U two codes differed by a quarter in one of our tests. Real carriers in such a crystal may hop as small polarons, which are left out.", "The remaining notes are on the crystal's structure and ground state.", "In our tests on oxides of divalent Mn or Ni, the gap in r²SCAN with a U was mostly too narrow, by up to 1.8 eV.", "r²SCAN+U can choose the wrong magnetic order, or give one to a crystal that really has none."], "caution": "Some of these results are doubtful; see the notes after them.", "values": {"electron_mass_mₑ": 0.52, "electron_masses_by_direction_mₑ": {"at 4° from a": 0.46, "at 6° from the normal to the ac plane": 0.51, "at 14° from c": 0.6}, "electron_density_of_states_mass_mₑ": 0.51, "effective_density_of_conduction_states_at_300_K_per_cm3": 9.2e+18, "distance_to_the_next_conduction_band_of_its_spin_eV": 1.15, "hole_mass_mₑ": "over 50", "hole_masses_by_direction_mₑ": {"at 6° from [111]": 40, "at 11° from [11−1]": "over 50", "at 21° from [1−10]": "over 50"}, "hole_density_of_states_mass_mₑ": 20, "effective_density_of_valence_states_at_300_K_per_cm3": 2.2e+21, "distance_to_the_next_valence_band_of_its_spin_eV": 0.02}, "structure": {"cell": {"a": 5.463, "b": 6.906, "c": 9.427, "alpha": 110.5, "beta": 102.04, "gamma": 97.72}, "sites": [["Sr", "2i", 0.2395, 0.2988, 0.047], ["Zn", "2i", 0.0059, 0.1202, 0.3583], ["Mn", "2i", 0.3731, 0.6665, 0.4415], ["P", "2i", 0.164, 0.4831, 0.7021], ["P", "2i", 0.3909, 0.9176, 0.2236], ["O", "2i", 0.016, 0.2527, 0.5841], ["O", "2i", 0.0422, 0.3811, 0.3063], ["O", "2i", 0.2044, 0.9493, 0.0936], ["O", "2i", 0.2627, 0.5025, 0.8695], ["O", "2i", 0.3234, 0.6935, 0.22], ["O", "2i", 0.3289, 0.0311, 0.7839], ["O", "2i", 0.3582, 0.0732, 0.3836], ["O", "2i", 0.3867, 0.5554, 0.6405]], "relaxed_in": "r²SCAN+U (U = 1.7 eV on Mn)", "starting_structure": "a calculated one from the Materials Project"}, "ground_state": {"method": "r²SCAN+U", "program": "dft", "energy_above_hull_meV_per_atom": 14, "magnetic_order": "antiferromagnetic"}, "notes_on_the_results": {"notes": ["Holes: 40.5 mₑ at 6° from [111], 140 at 11° from [11−1] and 270 at 21° from [1−10], with a harmonic mean of 84. Their density-of-states mass, with all bands and valleys, is 19.7 mₑ. At the edge's own wavevector, the next band of its spin lies 0.05 eV lower. Among the states within 0.1 eV of the edge, that vertical distance falls to about 0.02 eV.", "The magnetic cell is twice as large as the crystal's primitive cell. That folds the bands, so the next band can be the same one, brought from another wavevector."], "on_the_method": {"known_error": "We have no test on magnets or on bands as narrow as its holes', whose masses depend strongly on the functional and the U, and whose real carriers often hop as small polarons."}}, "run_times": {"this_property": ["r²SCAN+U single point with band energies, 8 runs (52 atoms, 72 k-points, spin-polarised): from 58 s (bands at 1 k-point) to 5.4 min (bands at 160 k-points) on 16 vCPUs (AMD EPYC), summing to 30 min.", "BoltzTraP2, band interpolation and Boltzmann transport (52 atoms, 10 bands, 346 irreducible k-points): 6 s on 4 vCPUs (Intel Xeon).", "Together these used 8.1 vCPU-hours."]}}